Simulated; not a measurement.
{"formula": "NdIrSi3", "space_group": "I4mm", "property": "orbital make-up of the electronic states", "method": {"name": "r²SCAN, with Löwdin's projections of the states", "program": "our DFT code", "known_error": "In our tests on 61 crystals, our DFT code and VASP agreed within 0.05 eV on a centre and 1 point on a share nine times in ten, but another choice of orbitals often changes a share by 10 to 60% of itself, and typically moves a centre by 0.1 eV, or by 0.3 for an early metal's d and 0.7 for a metal's p."}, "notes": ["Our DFT code projects the states on free atoms' orbitals, made orthogonal by Löwdin's method, and our own script averages over energy, so counts and shares are approximate.", "A shell's centre is the mean energy of the middle 80% of its filled states, over all its element's atoms, and its marks are the means around their 10% and 90% points. Its count includes its share of the bonds, so a formally empty shell has one too.", "Energies are from the Fermi level, and states are counted down to −12 eV, or −17 for Nd 5d and Si 3p. A shell may have gaps between its marks, so its centre is a mean and needn't be a level. Weight in a distant band can pull a mark far out, and the centre too.", "Densities of states are of both spins, and are converged to about 5%, except beside narrow peaks and in dips. Those at the Fermi level are averaged over about 0.1 eV, so beside a steep edge they take in its tail.", "The rest of the states lies in shells that aren't named, such as most elements' outer s, or in no orbital, as between the atoms. Most metals' empty p shells aren't projected on, so their neighbours' counts and shares take in part of that weight.", "The d shell of Nd is wide enough to take in part of the neighbours' states, so its weight in the filled states and at the Fermi level can be too high.", "These states are calculated without spin–orbit coupling, which would split Ir 5d.", "The remaining notes are on the crystal's structure and ground state.", "Nd is calculated as trivalent, with its 4f electrons held in the core, so their moment and levels are left out. Its PAW file is pslibrary's, regenerated with an added f projector that was set by agreement with VASP.", "The ground state's values with spin–orbit coupling are our DFT code's without it, plus the changes that VASP finds in r²SCAN, since our DFT code can't add it with our PAW files that hold 4f electrons in the core."], "structure": {"cell": {"a": 4.246, "c": 9.818}, "sites": [["Nd", "2a", 0, 0, 0], ["Ir", "2a", 0, 0, 0.3445], ["Si", "2a", 0, 0, 0.5848], ["Si", "4b", 0, 0.5, 0.2357]], "relaxed_in": "r²SCAN", "starting_structure": "a calculated one from the Materials Project"}, "values": {"filled_shells": {"Nd 5d": {"electrons_per_atom": 2.3, "centre_eV": -3.44, "lower_mark_eV": -8.8, "upper_mark_eV": -0.9}, "Ir 5d": {"electrons_per_atom": 8.1, "centre_eV": -3.95, "lower_mark_eV": -6.2, "upper_mark_eV": -1.8}, "Si 3p": {"electrons_per_atom": 2.7, "centre_eV": -4.26, "lower_mark_eV": -8.7, "upper_mark_eV": -1.2}}, "states_at_the_fermi_level_per_eV_per_atom": 0.27, "mean_states_per_eV_per_atom_in_ranges_from_the_fermi_level": {"−1.5 to 0 eV": 0.31, "−0.3 to 0 eV": 0.26, "0 to 0.3 eV": 0.31, "0 to 1.5 eV": 0.3}, "shares_at_the_fermi_level_percent": {"Si 3p": 45, "Ir 5d": 19, "Nd 5d": 19, "the rest": 18}, "states_at_the_fermi_level_per_eV_per_atom_of_its_element": {"Nd 5d": 0.25, "Ir 5d": 0.26, "Si 3p": 0.2}}, "ground_state": {"method": "r²SCAN", "program": "our DFT code", "energy_above_hull_meV_per_atom": 0, "magnetic_order_without_4f_moments": "none"}, "notes_on_the_results": {"notes": ["Within 1.5 eV of the Fermi level the density of states, per eV and atom and averaged over about 0.1 eV, is highest (0.47) at the lower end of that range. Within 1.5 eV of the Fermi level it is lowest (0.25) at −0.40 eV."]}, "run_times": {"this_property": ["Our DFT code, r²SCAN single point with density of states (5 atoms, 9×9×9 k-mesh, 17×17×17 k-mesh for the density of states): 80 s on 4 vCPUs (Intel Xeon)."]}}